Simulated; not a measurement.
{"formula": "Sc4Pd2In5", "space_group": "P2/m", "property": "plasma frequency and Fermi velocity", "method": {"name": "r²SCAN", "program": "The DFT code and BoltzTraP2 26.3.1", "known_error": "In our tests on 28 metals, its plasma frequencies missed the measured ones by 13% in the median and were mostly too high, most of all in the magnets Fe and FeSn, at 1.7 and 2.6 times the measured."}, "notes": ["BoltzTraP2 interpolated the bands from 1796 irreducible k-points. The sums over the Fermi surface are at 300 K, without spin–orbit coupling. The plasma frequency is Drude's, unscreened. All electrons are taken to have one mean free path λ, which isn't calculated. Correlations that make electrons heavier are left out."], "values": {"plasma_frequency_eV": 3.76, "rms_fermi_velocity_1e5_m_per_s": 4.33, "resistivity_times_mean_free_path_1e-16_ohm_m2": 17.2, "lowest_plasma_frequency_eV": 2.65, "highest_plasma_frequency_eV": 4.96, "resistivity_times_mean_free_path_along_best_axis_1e-16_ohm_m2": 10.6, "resistivity_times_mean_free_path_along_worst_axis_1e-16_ohm_m2": 29.2}, "structure": {"cell": {"a": 7.552, "b": 3.324, "c": 9.376, "beta": 94.34}, "sites": [["Sc", "2m", 0.281, 0, 0.5663], ["Sc", "2m", 0.3099, 0, 0.1448], ["Pd", "2n", 0.4226, 0.5, 0.3625], ["In", "1b", 0, 0.5, 0], ["In", "2n", 0.0416, 0.5, 0.3301], ["In", "2n", 0.3434, 0.5, 0.8593]], "relaxed_in": "r²SCAN", "starting_structure": "a calculated one from the Open Quantum Materials Database"}, "ground_state": {"method": "r²SCAN", "program": "dft", "energy_above_hull_meV_per_atom": 34, "magnetic_order": "none"}, "notes_on_the_results": {"notes": ["The plasma frequency is 4.96 eV along b, 3.29 at 9° from the normal to the ab plane and 2.65 at 9° from a, with a root mean square of 3.76. On their own k-mesh, these sums have 0.61 states per eV and atom at the Fermi level.", "The resistivity times λ is 10.6 × 10⁻¹⁶ Ω m² along b, 22.2 at 11° from the normal to the ab plane and 29.2 at 11° from a, with a harmonic mean of 17.2."]}, "run_times": {"this_property": ["r²SCAN single point with band energies, 8 runs (11 atoms, 192 k-points): from 11 s (bands at 88 k-points) to 35 s (bands at 898 k-points) on 16 vCPUs (AMD EPYC), summing to 3.0 min.", "BoltzTraP2, band interpolation and Boltzmann transport, 4 runs (11 atoms, 8 bands): from 4 s (88 irreducible k-points) to 26 s (1,796 irreducible k-points) on 4 vCPUs (AMD EPYC), summing to 43 s.", "Together these used 51 vCPU-minutes."]}}